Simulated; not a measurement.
{"property": "adsorption energy", "adsorbate": "BF3", "adsorbate_name": "boron trifluoride", "adsorbate_formula": "BF3", "surface": "bare Pt(111)", "series": ["Adsorption of the compounds MF3 on bare Pt(111), changing the central atom M", "Adsorption of BF3 on the close-packed faces of bare metals, changing the metal"], "definition": "The energy of the slab with one adsorbate, less those of the relaxed clean slab and the free adsorbate, so that a negative one means binding. It has no zero-point, thermal or spin–orbit term.", "method": "Plane-wave PAW DFT, with a dipole correction and Gaussian smearing of 0.2 eV, extrapolated to none. r²SCAN+rVV10 relaxed the slabs at a cutoff of 570 eV with a Γ-centred 3×3 mesh. rev-vdW-DF2 and vdW-DF2 each relaxed the lowest structure and its references again, with no search of its own (so a looser form may be lower in it) and with the slab scaled to its own lattice, at 510 eV (570 for vdW-DF2). The free adsorbate is in a box, at Γ with 0.01 eV of smearing. The DFT code's cutoffs are the middle of a smooth edge, and its single points have its search for lower electronic states. The slab's runs have no spin.", "slab": "The slab was cut from the bulk crystal, with 4 atomic layers. The lowest 2 are held at the bulk's places. Its cell has 64 Pt, and one adsorbate on one side, which is 0.94 per nm².", "search": "The learned potential PET-MAD with D3 and another learned potential proposed poses from 208 starts and 48 further moves. DFT took a few steps in 10 trials, and went on to relax 4. The search was for the whole molecule, and didn't look for its reactions, whose products may lie much lower. Starts were put in contact, so a barrier may lie between the gas and a structure here.", "known_errors": "Against 16 measured energies of NH₃ and small organic molecules on Cu, Ag, Au and Pt, r²SCAN+rVV10 failed our check. It missed them by 0.22 eV on average (31% of their mean), always binding too strongly, and changes between like cases by 0.22 eV (42%). The other methods' errors in the energies were 11% in rev-vdW-DF2, 34% in vdW-DF2 and 55% in RPBE (4 cases). None of those adsorbates had B or F. Against the RPA on its own structures, on Cu, Ru, Mo and TiN, r²SCAN+rVV10 bound molecules more strongly by 0.42 eV on average (44%, in 38 cases), and atoms and radicals by 0.45 eV (12%, in 17). rev-vdW-DF2 did so by 21% and 13%. In 70 random cases, two searches that were at least as thorough as this one differed by over 0.05 eV in five (by up to 1.2 eV, or about 50%), and in a sixth only one of them found a minimum with the molecule whole. So a lower structure is missed in a few per cent or more. In 25 cases, 1.3 to 2 times the area moved the energy by 0.02 eV on average (1%), and 0.19 at most. On ten metallic faces two more held layers moved CO's and O's energies by 0.06 eV on average (2%), and by 0.13 at most.", "notes": ["The energies here count from the unsheared slab, with the crystal's own stacking."], "adsorption_energy_eV": {"r²SCAN+rVV10": -0.34, "rev-vdW-DF2": -0.21, "vdW-DF2": -0.21}, "agreement": "The 3 functionals agree on the sign. They span 0.13 eV, or 38% of r²SCAN+rVV10's value.", "in_r²SCAN+rVV10": {"geometry": {"about": "A bond here is a distance within 0.4 Å of the sum of two covalent radii, or 0.3 Å with H.", "binding": "No atom of it is within bonding distance of the surface, and it has no ordinary hydrogen bond.", "pair_that_comes_nearest_to_a_bond_ang": {"adsorbate F to surface Pt": 3.14}, "height_of_its_lowest_B_over_the_outermost_Pt_ang": 3.1, "its_most_changed_bonds_free_and_adsorbed_ang": {"B–F": [[1.311, 1.315], [1.311, 1.315], [1.311, 1.315]]}, "largest_move_in_the_slab_but_for_H_ang": {"Pt": 0.0}, "shortest_distance_to_its_periodic_images_ang": 8.83}, "parts_of_the_energy_eV": {"straining_the_slab": 0.0, "straining_the_adsorbate": 0.01, "joining_the_two_in_those_shapes": -0.35}, "rVV10's_term_within_the_whole_eV": -0.21, "bader_charges_e": {"net_on_the_adsorbate's_atoms": -0.05}, "dipole_of_the_free_adsorbate_debye": 0.0, "work_function_clean_and_covered_eV": [5.82, 5.75], "d_band_centre_of_the_clean_site_from_the_fermi_level_eV": {"Pt": -2.36}, "vibrations": {"about": "Harmonic and unscaled. The slab is fixed. Modes against the surface are rough, and those under 100 cm⁻¹ aren't listed.", "free_per_cm": [1465, 1461, 886, 684, 477, 476], "adsorbed_per_cm": [1430, 1430, 874, 632, 468, 468], "change_of_zero_point_energy_on_adsorption_eV": 0.0}, "structure": {"about": "In Å, from the slab's nearest atom, with z along the outward normal.", "cell_ang": [[11.102, 0.0, 0.0], [-5.551, 9.615, 0.0], [0.0, 0.0, 24.0]], "adsorbate": ["B 0.01 1.58 3.11", "F 1.13 2.27 3.13", "F 0.04 0.27 3.13", "F -1.15 2.21 3.14"], "nearest_atoms_of_the_slab": ["Pt 0.00 0.00 0.00", "Pt 1.39 2.41 0.00", "Pt -1.39 2.41 0.00", "Pt 2.78 0.00 0.00", "Pt -2.78 0.00 0.00", "Pt 0.00 4.81 0.00", "Pt 1.39 -2.40 0.00", "Pt -4.16 2.41 0.00", "Pt 2.78 4.81 0.00", "Pt -1.39 -2.40 0.00"]}}, "as_the_other_functionals_relaxed_it": {"rev-vdW-DF2": {"lattice_longer_by_percent": 0.7, "distance_from_its_F_to_Pt_ang": 3.36}, "vdW-DF2": {"lattice_longer_by_percent": 4.9, "distance_from_its_F_to_Pt_ang": 3.47}}, "orbital_levels_from_the_vacuum_eV": {"about": "An empty level within 1.2 eV of the vacuum is left out.", "r²SCAN+rVV10": {"free_adsorbate": {"highest_filled": -10.54}}}, "runs_below": "They are those on the slab with its adsorbate, and any that ran out of memory. The references' had like inputs, and are left out with their warnings. The first steps were stopped after six on purpose, which the DFT code can call a failure.", "run_times": ["relaxations with a learned potential, and not DFT (68 atoms): 12 s on one shared H100.", "search for poses with the learned potential PET-MAD-S 1.6.0 and D3 (68 atoms): 800 s on 16 vCPUs (AMD EPYC).", "r²SCAN+rVV10 first steps from several poses in the DFT code, 3 runs (68 atoms): 1,253 to 2,904 s each on 8 vCPUs (AMD EPYC, Intel Xeon).", "r²SCAN+rVV10 relaxation, 3 runs (68 atoms): 161 to 2,100 s each on 8 vCPUs (AMD EPYC, Intel Xeon).", "r²SCAN+rVV10 forces at displaced structures, for vibrations, in the DFT code (68 atoms): 5,803 s on 8 vCPUs (Intel Xeon).", "r²SCAN+rVV10 single point, 2 runs (68 atoms): 585 to 883 s each on 8 vCPUs (AMD EPYC, Intel Xeon).", "rev-vdW-DF2 relaxation (68 atoms): 283 s on 8 vCPUs (AMD EPYC).", "rev-vdW-DF2 single point (68 atoms): 106 s on 8 vCPUs (AMD EPYC).", "vdW-DF2 relaxation (68 atoms): 195 s on 8 vCPUs (AMD EPYC).", "vdW-DF2 single point (68 atoms): 110 s on 8 vCPUs (Intel Xeon)."]}